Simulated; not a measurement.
{"formula": "GaAlSb2", "space_group": "P-4m2", "property": "a dopant's or impurity's charge states, levels and formation energy", "of": {"defect": "interstitial H"}, "series": ["Guests between the atoms in GaAlSb2 (P-4m2)", "H between the atoms in different crystals"], "results": {"r²SCAN+rVV10": {"method": {"name": "r²SCAN+rVV10 supercell at one k-point, searched from several starting structures in PBEsol, corrected for its size, and set against HSE06's band edges, with the energies of the states that are stable or nearly so from a larger supercell of 96 atoms at four k-points", "program": "VASP 6.6.1 for the supercells and the alignment of the band edges, and our DFT code for the host's permittivities, gap in HSE06 and competing phases, with our own scripts for the search, the relaxations and the size correction", "known_error": "As it's run here, 10 levels of interstitial hydrogen were 0.07 eV from measured ones on average, or 25% of their mean depth, and mostly too deep. The tests of the method as it's run here weren't blind: the calculation, and our rules for which values count, were refined after results on those cases had been seen, though nothing was fitted to them. With earlier builds and no larger supercell, a blind test passed our mark on hydrogen in eight semiconductors, whose depths were 0.07 eV from measured ones on average (17% of the mean depth). Formation energies were checked only for 8 interstitial 3d metals in Si, and were 0.43 eV (16%) from measured ones on average, and mostly too low.", "formation_energies": "They are VASP's, all raised by 0.03 eV, which is our DFT code's difference from it on single points at a charge of −1, each with its own elements. That is because VASP's PAW files here are lighter."}, "values": {"host_band_gap_in_HSE06_eV": 1.09, "stable_charges": [1, -1], "transition_levels": [{"charges": "+1/-1", "above_valence_band_eV": 0.48, "below_conduction_band_eV": 0.61}], "formation_energy_with_fermi_level_at_valence_band_top_eV": {"+1": 1.47, "0": 2.34, "-1": 2.43}, "formation_energy_with_fermi_level_in_mid_gap_eV": 1.89, "growth_for_these_energies": {"favours_the_defect": "most", "chemical_potentials_from_elements_at_0_K_eV": {"H": -0.71}, "in_equilibrium_with": ["H₂ gas at 1000 K and 1 bar"]}}, "bader_charges": {"method": "Bader's partition of r²SCAN+rVV10's density in our DFT code, on VASP's structures and spins, in units of e. They are usually much smaller than formal charges.", "by_the_cell's_charge": {"+1": {"guest": -0.38, "nearest_neighbours": [{"element": "Ga", "count": 1, "mean_charge": 0.48, "in_the_perfect_crystal": 0.4}, {"element": "Sb", "count": 1, "mean_charge": -0.59, "in_the_perfect_crystal": -1.12}]}, "−1": {"guest": -0.83, "nearest_neighbours": [{"element": "Al", "count": 2, "mean_charge": 1.91, "in_the_perfect_crystal": 1.84}]}}}, "second_code": {"method": "Our DFT code repeated the stable states in r²SCAN+rVV10 as single points on VASP's structures and spins, with its own PAW files and its own energies of the elements. It then searched each for a lower electronic state, with the spin free and the atoms held. The structures, the band edges, any change in a larger supercell and any hydrogen-like estimate are taken from the first calculation, so those aren't checked.", "levels_above_valence_band": {"(+1/−1)": {"VASP_eV": 0.48, "dft_eV": 0.51, "difference_as_percent_of_the_gap": 2.6}}, "formation_energy_from_the_elements_in_mid_gap": {"VASP_eV": 1.15, "dft_eV": 1.18, "difference_as_percent": 2.5}, "search_by_charge": {"+1": "It found no state more than 0.05 eV lower.", "−1": "It found no state more than 0.05 eV lower."}}}, "HSE06": {"method": {"name": "HSE06 supercell at one k-point, with the atoms relaxed from where r²SCAN+rVV10 left them after a search in PBEsol, and corrected for its size, with r²SCAN+rVV10's changes of energy in a larger supercell of 96 atoms at four k-points", "program": "Our DFT code, after the semilocal runs in VASP 6.6.1, with our own scripts for the search, the relaxations and the size correction", "known_error": "As it's run here, 10 levels of interstitial hydrogen were 0.06 eV from measured ones on average, or 23% of their mean depth. The tests of the method as it's run here weren't blind: the calculation, and our rules for which values count, were refined after results on those cases had been seen, though nothing was fitted to them. With an earlier build of VASP, no larger supercell and the atoms held, a blind test passed our mark on hydrogen in eight semiconductors, whose depths were 0.09 eV from measured ones on average (20% of the mean depth)."}, "values": {"host_band_gap_eV": 1.09, "stable_charges": [1, -1], "transition_levels": [{"charges": "+1/-1", "above_valence_band_eV": 0.5, "below_conduction_band_eV": 0.59}]}}, "DD-RSH-CAM": {"method": {"name": "DD-RSH-CAM supercell at one k-point, with the atoms relaxed from where r²SCAN+rVV10 left them after a search in PBEsol, and corrected for its size, with r²SCAN+rVV10's changes of energy in a larger supercell of 96 atoms at four k-points", "program": "Our DFT code, after the semilocal runs in VASP 6.6.1, with our own scripts for the search, the relaxations and the size correction", "known_error": "As it's run here, 10 levels of interstitial hydrogen were 0.18 eV from measured ones on average, or 67% of their mean depth, and mostly too deep. We count that as a miss. The tests of the method as it's run here weren't blind: the calculation, and our rules for which values count, were refined after results on those cases had been seen, though nothing was fitted to them. With an earlier build of VASP, no larger supercell and the atoms held, a blind test passed our mark on hydrogen in eight semiconductors, whose depths were 0.13 eV from measured ones on average (29% of the mean depth)."}, "values": {"host_band_gap_eV": 1.16, "stable_charges": [1, -1], "transition_levels": [{"charges": "+1/-1", "above_valence_band_eV": 0.47, "below_conduction_band_eV": 0.69}]}}}, "formation_energy_from_the_elements_in_mid_gap": {"about": "The guest comes from its element at 0 K, and any atom that it replaces returns to its own, so no compound limits their chemical potentials. The Fermi level is in the middle of HSE06's gap, and each method has its own lowest charge there. The elements have r²SCAN's structures and magnetic orders in each method, but for weak moments and moves worth under 0.05 eV, and any change that r²SCAN found in a larger supercell is added in each. Unless it's noted otherwise, the r²SCAN and rev-vdW-DF2 values are VASP's, shifted by our DFT code's difference from it on single points in r²SCAN. The HSE06 value comes from the same code and supercells as its levels, with no dispersion forces. The rev-vdW-DF2 value comes from single points in VASP on r²SCAN's structures and spins, at each charge within 0.5 eV of the lowest in r²SCAN. HSE06's and rev-vdW-DF2's formation energies haven't been checked against measurements.", "r²SCAN+rVV10": {"program": "VASP, shifted towards our DFT code", "charge": -1, "energy_eV": 1.18}, "HSE06": {"program": "our DFT code", "charge": -1, "energy_eV": 1.24, "by_charge_with_fermi_level_at_valence_band_top_eV": {"+1": 0.79, "−1": 1.79}}, "rev-vdW-DF2": {"program": "VASP, shifted towards our DFT code", "charge": -1, "energy_eV": 1.04}, "agreement": {"on_the_sign": "they agree", "spread_eV": 0.2, "spread_as_percent_of_the_mean_size": 17}}, "explaining_quantities": {"about": "These are for the first supercell, and the charges that came out stable, except those whose energy is only an estimate. Each functional relaxes from the last one's structure, and stops once it's predicted to gain under 8 meV more (16 in r²SCAN, after its first step), so distances may be a few hundredths of an Å off its own minimum, or still the last one's. One k-point can split bonds that should be equal, by as much as 6% for a soft centre in a narrow gap, and so a splitting of that size doesn't show a real distortion. A guest's move off its site may be false too. Orbitals are Kohn–Sham ones at the supercell's one k-point, which misses the band edges, and count from that functional's own valence-band top with no correction for the cell's charge, so they aren't transition levels. The nearest atoms needn't all be bonded.", "host_band_edges_on_r²SCAN+rVV10's_structure_with_the_mean_potentials_aligned": {"r²SCAN+rVV10": {"valence_band_top_eV": 0.0, "conduction_band_bottom_eV": 0.73}, "HSE06": {"valence_band_top_eV": -0.23, "conduction_band_bottom_eV": 0.86}}, "host_static_permittivity_in_r²SCAN_principal_values": [13.6, 13.6, 13.6], "r²SCAN+rVV10": {"moments_and_shares": "within VASP's atomic spheres", "by_charge": {"+1": {"nearest_atoms_Å": {"Sb": [1.74, 3.37, 3.38], "Ga": [1.79]}, "largest_move_of_a_host_atom_Å": 0.48, "the_cell's_moment_μB": 0, "highest_filled_orbital": {"eV": -0.26, "percent_on_the_guest": 0}, "lowest_empty_orbital": {"eV": 0.89, "percent_on_the_guest": 4}}, "-1": {"nearest_atoms_Å": {"Al": [1.81, 1.83], "Sb": [2.91], "Ga": [3.02]}, "largest_move_of_a_host_atom_Å": 0.62, "the_cell's_moment_μB": 0, "highest_filled_orbital": {"eV": -0.16, "percent_on_the_guest": 0}, "lowest_empty_orbital": {"eV": 1.43, "percent_on_the_guest": 0}}}}, "HSE06": {"moments_and_shares": "Hirshfeld's and Voronoi's, in our DFT code", "by_charge": {"+1": {"nearest_atoms_Å": {"Sb": [1.76, 3.39, 3.4], "Ga": [1.83]}, "largest_move_of_a_host_atom_Å": 0.5, "the_cell's_moment_μB": 0, "highest_filled_orbital": {"eV": -0.29, "percent_on_the_guest": 1}, "lowest_empty_orbital": {"eV": 1.3, "percent_on_the_guest": 12}}, "-1": {"nearest_atoms_Å": {"Al": [1.83, 1.85], "Sb": [2.96], "Ga": [2.98]}, "largest_move_of_a_host_atom_Å": 0.61, "the_cell's_moment_μB": 0, "highest_filled_orbital": {"eV": -0.19, "percent_on_the_guest": 0}, "lowest_empty_orbital": {"eV": 1.8, "percent_on_the_guest": 1}}}}, "DD-RSH-CAM": {"moments_and_shares": "Hirshfeld's and Voronoi's, in our DFT code", "by_charge": {"+1": {"nearest_atoms_Å": {"Sb": [1.74, 3.39], "Ga": [1.83], "Al": [3.41]}, "largest_move_of_a_host_atom_Å": 0.49, "the_cell's_moment_μB": 0, "highest_filled_orbital": {"eV": -0.28, "percent_on_the_guest": 1}, "lowest_empty_orbital": {"eV": 1.33, "percent_on_the_guest": 12}}, "-1": {"nearest_atoms_Å": {"Al": [1.82, 1.85], "Sb": [2.96], "Ga": [2.98]}, "largest_move_of_a_host_atom_Å": 0.62, "the_cell's_moment_μB": 0, "highest_filled_orbital": {"eV": -0.17, "percent_on_the_guest": 0}, "lowest_empty_orbital": {"eV": 1.8, "percent_on_the_guest": 1}}}}}, "structure": {"host": {"relaxed_in": "r²SCAN+rVV10", "relaxed_by": "our DFT code", "cell": {"a": 4.338, "c": 6.129}, "sites": [["Ga", "1a", 0, 0, 0], ["Al", "1c", 0.5, 0.5, 0.5], ["Sb", "2g", 0, 0.5, 0.2487]], "starting_structure": "an ordered model of a disordered alloy, made by putting other elements into a structure from the Materials Project or the Crystallography Open Database and relaxing it with the learned potential PET-OMat"}, "defect_in_r²SCAN+rVV10": {"supercell_vectors_Å": [[-4.338, -8.677, -6.129], [4.338, -8.677, 6.129], [-8.677, 4.338, 6.129]], "the_16_nearest_atoms_from_the_guest_by_charge_Å": {"+1": [["Sb", 0.07, 1.45, 0.96], ["Ga", 0.07, -1.43, -1.07], ["Sb", 0.09, -3.28, 0.78], ["Sb", -2.16, -1.06, -2.37], ["Al", -2.19, 1.16, 2.36], ["Sb", 2.31, -1.05, -2.37], ["Ga", 0.07, 3.39, -0.85], ["Al", 2.33, 1.14, 2.36], ["Sb", -4.25, 1.12, 0.7], ["Al", -2.11, -3.2, 2.28], ["Sb", -2.08, -1.04, 3.82], ["Ga", -4.28, -1.06, -0.78], ["Al", -2.08, 1.14, -3.88], ["Al", 2.28, -3.21, 2.28], ["Sb", -2.11, 3.29, -2.33], ["Sb", 2.25, -1.06, 3.82]], "-1": [["Al", -1.61, 0.0, -0.82], ["Al", 1.63, -0.01, -0.84], ["Sb", 0.0, -0.01, -2.91], ["Ga", 0.01, 2.24, 2.02], ["Ga", 0.01, -2.26, 2.03], ["Sb", 2.15, 2.23, 0.47], ["Sb", -2.14, -2.25, 0.5], ["Sb", -2.17, 2.21, 0.54], ["Sb", 2.16, -2.25, 0.48], ["Sb", 0.03, -0.01, 3.46], ["Sb", -4.09, -0.04, -2.45], ["Sb", 4.11, -0.01, -2.45], ["Ga", 0.0, 2.22, -4.29], ["Ga", -0.02, -2.24, -4.28], ["Al", -2.13, 4.33, -1.04], ["Al", 2.15, -4.35, -1.13]]}}}, "notes": {"on all the methods": ["Charges from +1 to −1 were calculated, in a supercell of 48 atoms whose images lie 11.5 Å apart. There, at one mean-value k-point, away from Γ, VASP relaxed 95 defect structures with PBEsol, and then, with r²SCAN+rVV10, the best at each charge that the defect held. A relaxation stops, often at its first step in the second functional, once it is predicted to gain under 4 meV more in the first or 8 meV in the second (16 after its first step), and that gain is counted. One that runs out of steps may have up to 50 meV left. The size correction (after Kumagai and Oba) uses a static permittivity of 13.6. Of the structures in PBEsol, 72 began from random places, at charges of +1, 0 and −1, and eight of these came to no usable end. An earlier best structure at each such charge was also relaxed further in PBEsol, towards a tolerance of 0.2 meV. Where PBEsol left other forms near the best there, the lowest few were relaxed in r²SCAN+rVV10 too. Last, four in PBEsol began from the best structure of a nearby charge. That stage, with its finds carried to nearby charges, lowered the first supercell's own state by 0.08 eV at −1. Since the first supercell's size can decide between close structures, three more of them, at a charge of +1, were relaxed in r²SCAN+rVV10 in a larger one too. No clearly lower state came of that.", "Only its likeliest places and some random ones were calculated, so a lower one may have been missed.", "Only the nearest neighbours are listed, so longer bonds may be left out.", "Every value leaves out spin–orbit coupling, which in r²SCAN+rVV10 narrows the host's gap by 0.21 eV (28%).", "The host was relaxed with its symmetry kept. On a coarser k-mesh that both codes took, VASP's gap with the supercell's PAW files differs from our DFT code's in HSE06 by +0.032 eV (+2.9%), and in DD-RSH-CAM by +0.132 eV (+11.2%). The conduction-band bottom is set by our DFT code's gap, so depths below it from VASP's cells would change by as much against VASP's own.", "DD-RSH-CAM's share of exact exchange comes from the electronic permittivity in r²SCAN, and wasn't made self-consistent. Fitted to the screening in the random-phase approximation on r²SCAN's bands, its inverse range is 1.15 Å⁻¹.", "The search can still miss a lower structure. In 91 settled defects of a random sample, twelve further random starting structures at each charge that they held lowered the least energy at some Fermi level by over 0.1 eV in 11, in r²SCAN's first supercell. The median of those falls was 0.4 eV (17% of the gap), and the largest 1.9 eV. Counting unstable charges too, 27 of 424 states fell by over 0.1 eV. This record's search had one more round than was tested there, and how often that still misses a structure wasn't measured.", "To scale any error here, 0.1 eV is 9.1% of this crystal's gap in HSE06. The tests and other runs of ours that the methods' notes cite mostly used earlier builds of the programs."], "on r²SCAN+rVV10": ["Aligned by the mean electrostatic potential, HSE06's valence-band top lies 0.23 eV below r²SCAN+rVV10's, and its conduction-band bottom 0.13 eV above r²SCAN+rVV10's, whose gap is 0.73 eV with the supercell's settings. Unless it is said below, a deep level stays put while those edges move, so its depth changes by that edge's shift.", "With r²SCAN+rVV10, VASP also relaxed the states that are stable or nearly so in a larger supercell, of 96 atoms whose images lie 15.0 Å apart, and corrected them likewise. That changed their energies by +0.01 eV at +1, +0.04 eV at 0 and +0.03 eV at −1. In that cell they and the perfect crystal were last relaxed with four k-points in place of one, which by itself changed their energies by up to 0.04 eV. The results include those changes, while the structures and the relaxation that follows a capture are the first cell's. Any other charge takes the change of the nearest one that was repeated. Counting from the valence-band top, the first cell alone gave (+1/−1) at 0.47 eV.", "The level (+1/−1) takes more than one electron at once (negative U), and there the charge 0 lies 0.38 eV higher.", "At a charge of +1, it has 1 Sb at 1.74 Å and 1 Ga at 1.79 Å. At a charge of −1, it has 2 Al at 1.82 Å.", "At a charge of 0 the defect can capture a hole from the valence-band top, which frees 0.86 eV. The atoms then move, by 3.2 amu^½ Å in mass-weighted distance, and give 0.28 eV to phonons, so the emission peaks at 0.59 eV. Of that relaxation, 0.02 eV is the correction for the cell's size, mostly for the ions' polarisation beyond it. The motion and its forces are only those within the cell. That makes the band 0.48 eV wide at half its height in the cold, and 0.48 eV at 300 K. The two states' parabolas cross 0.31 eV up, which is the classical barrier to capture without light. Any error in HSE06's gap passes into these energies. This capture is at the level (+1/0), 0.86 eV above the valence-band top and 0.23 eV below the conduction-band bottom. That isn't among the levels above, since the state at a charge of 0 misses being stable by 0.38 eV where it comes nearest. In that state, with one unpaired electron and 66% of the atoms' spin on one Sb and one Ga, it has 1 Ga at 1.60 Å. Stiff modes rule the phonons' mean energy, and far softer ones the atoms' motion, so that Huang–Rhys factor can't be trusted. In our tests of an earlier version of this method in GaN, emission peaks were 0.15 to 0.9 eV too low, or 4 to 26% of its gap.", "H₂ is taken as no richer than at 1000 K and 1 bar, and all else is at 0 K.", "The chemical potentials rest on energies at 0 K in r²SCAN+rVV10, by our DFT code, of the elements, the host and any competing phases, each relaxed within its symmetry and searched for lower magnetic states in small cells. Those phases were picked from lists of known and predicted crystals by earlier calculations and learned potentials' estimates, so one may have been missed. Unmeasured cells that seem to be only the host with a little of the guest weren't counted."], "on HSE06": ["Our DFT code then relaxed the perfect cell and four of the defect's structures in HSE06, on the same lattice but without dispersion forces. The perfect cell's atoms moved by up to 0.01 Å, which gained 0.00 eV, and the defect's structures were given the same moves beforehand. The valence-band top and the gap of 1.09 eV are HSE06's by our DFT code for the crystal's own cell, whose atoms were relaxed likewise, but on a k-mesh and with its symmetry kept. That hardly changed the gap.", "At each structure's end our DFT code searched for a lower electronic state, with the net spin free. The atoms were held in that search, so it can miss a state that is lower only once they have moved. For the states that count it found none more than 0.03 eV lower.", "With r²SCAN+rVV10, VASP also relaxed the states that are stable or nearly so in a larger supercell, of 96 atoms whose images lie 15.0 Å apart, and corrected them likewise. That changed their energies by +0.01 eV at +1, +0.04 eV at 0 and +0.03 eV at −1. In that cell they and the perfect crystal were last relaxed with four k-points in place of one, which by itself changed their energies by up to 0.04 eV. HSE06 wasn't run in that cell, and its energies at those charges are given the same changes. Any other charge takes the change of the nearest one that was repeated.", "As the Fermi level rises through the gap, the defect's charge goes from +1 to −1. (+1/−1) lies 0.50 eV above the valence-band top and 0.59 eV below the conduction-band bottom. It takes more than one electron at once (negative U), and there the charge 0 lies 0.42 eV higher.", "Counting from the valence-band top, the study from r²SCAN+rVV10's energies, in the same gap, has (+1/−1) at 0.48 eV.", "At a charge of +1, it has 1 Sb at 1.76 Å and 1 Ga at 1.83 Å. At a charge of −1, it has 2 Al at 1.84 Å.", "The defect's own relaxation in HSE06 gained 0.01 eV at +1, 0.01 eV at 0 and 0.01 eV at −1.", "From H₂ gas at 1000 K and 1 bar, whatever else that would form, H⁺ costs 1.50 eV with the Fermi level at the valence-band top.", "The following capture's numbers are only for information, and aren't settled, since one of its two states isn't counted as stable. At a charge of 0 the defect can capture a hole from the valence-band top, which frees 0.92 eV. The atoms then move, by 3.2 amu^½ Å in mass-weighted distance, and give 0.31 eV to phonons, so the emission peaks at 0.61 eV. Of that relaxation, 0.02 eV is the correction for the cell's size, mostly for the ions' polarisation beyond it. The motion and its forces are only those within the cell. By the forces that set off that motion, the phonons' mean energy is 113 meV, and so the Huang–Rhys factor is 2.7. That makes the band 0.44 eV wide at half its height in the cold, and 0.45 eV at 300 K. The two states' parabolas cross 0.30 eV up, which is the classical barrier to capture without light. Any error in HSE06's gap passes into these energies. This capture is at the level (+1/0), 0.92 eV above the valence-band top and 0.17 eV below the conduction-band bottom. That isn't among the levels above, since the state at a charge of 0 misses being stable by 0.42 eV where it comes nearest. In that state, with one unpaired electron and 37% of the atoms' spin on one Sb, it has 1 Ga at 1.67 Å and 1 Sb at 1.98 Å."], "on DD-RSH-CAM": ["Our DFT code then relaxed the perfect cell and four of the defect's structures in DD-RSH-CAM, on the same lattice but without dispersion forces. The perfect cell's atoms moved by up to 0.02 Å, which gained 0.02 eV, and the defect's structures were given the same moves beforehand. The valence-band top and the gap of 1.16 eV are DD-RSH-CAM's by our DFT code for the crystal's own cell, whose atoms were relaxed likewise, but on a k-mesh and with its symmetry kept. That narrowed the gap by 0.01 eV. DD-RSH-CAM's share of exact exchange falls from 100% at short range to 8% at long range, which is the inverse of the crystal's electronic permittivity, and is half way between at 0.4 Å.", "At each structure's end our DFT code searched for a lower electronic state, with the net spin free. The atoms were held in that search, so it can miss a state that is lower only once they have moved. For the states that count it found none more than 0.03 eV lower.", "With r²SCAN+rVV10, VASP also relaxed the states that are stable or nearly so in a larger supercell, of 96 atoms whose images lie 15.0 Å apart, and corrected them likewise. That changed their energies by +0.01 eV at +1, +0.04 eV at 0 and +0.03 eV at −1. In that cell they and the perfect crystal were last relaxed with four k-points in place of one, which by itself changed their energies by up to 0.04 eV. DD-RSH-CAM wasn't run in that cell, and its energies at those charges are given the same changes. Any other charge takes the change of the nearest one that was repeated.", "As the Fermi level rises through the gap, the defect's charge goes from +1 to −1. (+1/−1) lies 0.47 eV above the valence-band top and 0.69 eV below the conduction-band bottom. It takes more than one electron at once (negative U), and there the charge 0 lies 0.45 eV higher by a hydrogen-like estimate.", "Counting from the valence-band top, the study from r²SCAN+rVV10's energies, in HSE06's gap of 1.1 eV, has (+1/−1) at 0.48 eV. That puts (+1/−1) 0.61 eV below HSE06's conduction-band bottom.", "At a charge of +1, it has 1 Sb at 1.74 Å and 1 Ga at 1.83 Å. At a charge of −1, it has 2 Al at 1.83 Å.", "The defect's own relaxation in DD-RSH-CAM gained 0.01 eV at +1, 0.02 eV at 0 and 0.01 eV at −1.", "From H₂ gas at 1000 K and 1 bar, whatever else that would form, H⁺ costs 1.55 eV with the Fermi level at the valence-band top."]}, "run_times": ["HSE06 single point, with a search for lower states, in our DFT code, 2 runs (48 to 49 atoms): 294 to 412 s each on 8 vCPUs (AMD EPYC, Intel Xeon).", "HSE06 relaxation, with a search for lower states, in our DFT code, 5 runs (48 to 49 atoms): 210 to 596 s each on 8 vCPUs (AMD EPYC, Intel Xeon).", "HSE06 band edges of the host in our DFT code, 2 runs (4 atoms): 11 to 14 s each on 16 vCPUs (AMD EPYC).", "HSE06 relaxation of the host's own cell in our DFT code (4 atoms): 20 s on 8 vCPUs (Intel Xeon).", "DD-RSH-CAM single point, with a search for lower states, in our DFT code (48 atoms): 356 s on 8 vCPUs (AMD EPYC).", "DD-RSH-CAM relaxation, with a search for lower states, in our DFT code, 5 runs (48 to 49 atoms): 266 to 1,335 s each on 8 vCPUs (AMD EPYC, Intel Xeon).", "DD-RSH-CAM band edges of the host in our DFT code, 2 runs (4 atoms): 18 to 22 s each on 16 vCPUs (AMD EPYC, Intel Xeon).", "DD-RSH-CAM relaxation of the host's own cell in our DFT code (4 atoms): 11 s on 8 vCPUs (AMD EPYC).", "HSE06 single point of a reference in our DFT code (2 atoms): 5 s on 8 vCPUs (AMD EPYC).", "DD-RSH-CAM single point of a reference in our DFT code (2 atoms): 6 s on 8 vCPUs (AMD EPYC).", "r²SCAN+rVV10 single point, with a search for lower states, in our DFT code, 3 runs (48 to 49 atoms): 46 to 166 s each on 8 vCPUs (AMD EPYC, Intel Xeon).", "r²SCAN+rVV10 single point of a reference in our DFT code (2 atoms): 4 s on 8 vCPUs (AMD EPYC)."]}